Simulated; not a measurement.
{"formula": "Y3Mg3PtGa2", "space_group": "P-62m", "property": "optical response and colour of a metal", "method": {"name": "r²SCAN", "program": "dft", "known_error": "In our tests on 21 metals, its reflectance near 633 nm missed the measured one by 4 percentage points in the median, but by 19 to 28 in copper, TiN and AuAl₂, and in an earlier test by 38 in VN."}, "notes": ["The spectrum is that of independent particles, without local fields or spin–orbit coupling. The free electrons' damping isn't calculated, but taken as 0.1 eV. The transitions between bands are smeared by 0.1 eV, and their lifetimes, which would smooth peaks and dips, are left out.", "A reflectance is a flat surface's at normal incidence, and the colour is that of its mirror reflection in daylight. They and ε are means over polarisations. The film is free-standing and has that mean ε, and the sunlight is AM1.5G. The sphere is far smaller than the wavelength, and a value for a range is a mean over photon energy.", "The lowest plasmon is taken as the first energy at which ε₁ rises through zero with an ε₂ under 2, or under 5 if that zero is sharp. The strongest peak of energy loss can lie far higher. Over 8 eV ε₁ often grazes zero, so the plasmon can be many eV wide, and another zero could have counted. Its energy hasn't been tested against measurement."], "structure": {"cell": {"a": 7.302, "c": 4.31}, "sites": [["Y", "3f", 0.4115, 0, 0], ["Mg", "3g", 0.7613, 0, 0.5], ["Pt", "1a", 0, 0, 0], ["Ga", "2d", "1/3", "2/3", 0.5]], "relaxed_in": "r²SCAN", "starting_structure": "a calculated one from the Open Quantum Materials Database"}, "values": {"unscreened_plasma_energy_of_free_electrons_eV": 3.32, "least_unscreened_plasma_energy_over_polarisations_eV": 2.56, "polarisation_of_plasmon_and_onset": "along c", "lowest_plasmon_eV": 12.97, "interband_onset_eV": null, "reflectance_percent": {"450 nm": 53, "550 nm": 61, "633 nm": 58, "650 nm": 57}, "permittivity_at_633_nm": {"ε1": -3.5, "ε2": 24}, "interband_ε2": {"0.5 eV": 54, "0.75 eV": 40, "1 eV": 26, "1.25 eV": 21, "1.5 eV": 19, "2 eV": 23, "3 eV": 7.2, "5 eV": 8.1}, "plasmonic_quality_−ε1/ε2_at_633_nm": 0.15, "colour_CIELAB": {"L*": 82, "a*": -6, "b*": 7, "C*": 9}, "sunlight_absorbed_by_an_opaque_piece_percent": 42, "daylight_through_a_10_nm_film_percent": 24, "width_of_hyperbolic_range_eV": 0.0, "absorption_of_a_small_sphere_in_water_um2_per_um3": {"400 to 700 nm": 22, "700 to 1350 nm": 6.5}, "mean_interband_ε2_from_800_to_2500_nm": 30}, "ground_state": {"method": "r²SCAN", "program": "dft", "energy_above_hull_meV_per_atom": 0, "magnetic_order": "none"}, "notes_on_the_results": {"notes": ["The free electrons' plasma energy is 3.32 eV (2.6 across c and 4.5 along c). The plasmon is given for light polarised along c, where the crystal conducts best. That polarisation's ε₁ first rises through zero at 1.70 eV, but with an ε₂ of 12 that is too damped to count as a plasmon. The lowest zero that is sharp, or has little loss, is the plasmon at 12.97 eV.", "Up to 8 eV, the mean ε₂ of the transitions between bands has local peaks of 25 at 1.8 eV and 9.1 at 4.8 eV. For light polarised along c, the ε₂ of the transitions between bands is already over 1 at 0.3 eV, the lowest energy that is looked at, so no onset is given. A clear window, in which it stays under 1 just above the plasmon, is looked for only where the plasmon lies under 5 eV.", "At 633 nm, by axis, ε is −7.0 + 29i across c and 3.4 + 15i along c. Depending on the polarisation, it reflects 64% across c and 46% along c, a contrast of 18 points.", "Between 0.5 and 5 eV, a small sphere of it in water absorbs with its most prominent peak at 4.29 eV, where its cross-section for each volume is 60 μm² per μm³ and ε is −0.62 + 5.5i for the polarisation that absorbs most. The sphere's plasmon needs ε₁ near −3.5 and a small ε₂.", "From 2.95 eV to 4.12 eV, ε₁ is negative for one polarisation and positive for another, and that is the widest of several such stretches. But to count as hyperbolic it has to be larger in size than ε₂ in both, and no such range is 0.05 eV wide. Within that stretch it comes nearest at 3.76 eV, where ε is −2.0 + 6.8i across c and 3.8 + 8.1i along c."]}, "run_times": {"this_property": ["r²SCAN single point with independent-particle optics (9 atoms, 360 k-points, 77 empty bands, k·p interpolation between the k-points): 18 min on 4 vCPUs (AMD EPYC)."]}}